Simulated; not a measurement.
{"what": "One Xe atom of 6.8 eV hits bare Pt(111), at 45° from the normal, as an ion from a plasma would", "aimed_at": "point 16 of an evenly scattered sequence, travelling at 286° from the x axis", "series": "Other records change one of the energy, the projectile, the angle, the aim and the surface.", "method": "Born–Oppenheimer dynamics on r²SCAN forces from plane-wave PAW DFT in VASP, at a cutoff of 400 eV, with the PAW files Pt and Xe_GW, the Γ point, Gaussian smearing of 0.2 eV and no dipole correction. Our script moved the atoms by velocity Verlet, with a varying time step. The slab was relaxed in r²SCAN, to forces of 0.02 eV/Å, and starts at rest, with no thermal or zero-point motion. The Xe arrives as a neutral atom with 6.8 eV far from the surface, and stands for an ion that has been neutralised on its way in. The atoms at the slab's back are on weak springs, with friction and a mass of at least 16 daltons, so that they take up the shock as a deep solid would. Atoms over 5.5 Å to the side of the first contact have a weaker friction, which takes up what would have spread sideways, unless the projectile has touched them or they're off their sites. Spin-polarised states are tried as atoms come loose, but only for H and for those with two or more unpaired electrons when free, and not always for fast ones, which can be taken out from 1 Å beyond a bond's length. If a trial's state is lower, and the atom or group that gains the moment is loose, that gets the difference back as motion, having been pulled back by too high a state. Otherwise the difference is lost. Whatever comes clear of the slab is taken out of the cell, and its energy is corrected for the rest of its way by calculating it and the slab apart. The run ends 60 fs after the last atom had 1 eV or was on its way out, or at a limit of time or steps. It goes on for up to 510 fs after the hardest collision while a halogen, or a projectile heavier than He, is driven in and most of the energy is potential, since it may then rebound. If a bond has changed, an atom other than H is over 2 Å from its place, or the slab has gained or lost an atom, it's then relaxed with its back held, which is a sudden quench.", "surface": "The slab was cut from the bulk crystal, with 5 atomic layers. The lowest 2 are held at the bulk's places. For this impact it was repeated sideways, to 2.33 times the area. The cell is Pt₁₄₀, over 187 Å², and 9.0 Å thick. Here only 28 atoms count as its back, and the rest are free.", "known_errors": "This is one trajectory, and no yield or mean. The first collision changes smoothly with the aim and the energy, but what leaves and what damage stays can change wholly with a shift of a few tenths of an Å, as a real surface's vibrations would bring. The surface is undamaged, where one under a plasma is soon disordered. The electrons stay in their ground state, so an ion's neutralisation energy and any heating of the electrons are left out. The usual cells' sizes and frictions were tested with the learned potential NEP89 and a ZBL repulsion, on 780 impacts of Ar at 25 to 75 eV on 13 surfaces, against cells of about 800 to 1,500 atoms, which for the amorphous ones were wider but no deeper. The projectile's fate was the same in 97%, and the energy that it kept differed by a mean 0.4% of the impact's. Where either cell lost an atom off its top, both lost as many in about 70%. The counts of broken bonds differed by 28% of their mean. In r²SCAN this method passed our check against measured scattering and trapping of noble gases on Pt and W, which doesn't test damage or sputtering. For Xe of 4 to 14 eV on Pt(111), the 89 of 96 trajectories that left at the measured angles lost a mean 47% of their energy, against 53% measured at 800 K (Rettner, Barker and Bethune, Phys. Rev. Lett. 67, 2183 (1991), read off a later replot). Their mean error was 11% of the loss, and 34% of its larger changes, of which 94% had the right sign. That met the mark that we had set beforehand. Of He atoms of 8, 15 and 25 eV on W(100), in a narrower cell of 64 atoms with the c(2×2) reconstruction, 0 of 32, 4 of 32, 9 of 32 weren't reflected, which a thin slab and a short run overstate, against 1%, 6%, 20% measured (van Gorkum and Kornelsen, Radiat. Eff. 52, 25 (1980)). That met the mark that we had set beforehand.", "depths": "Depths count down from the host's top, which is the highest atom of its own elements in the slab at rest, outside any loose molecule, and are negative above that. Bonds are judged by distance.", "first_atoms_near_the_line_of_flight_in_r²SCAN": [{"atom": "Pt", "depth_Å": 0.0, "off_the_line_by_Å": 1.61, "bonded_to": "9 Pt", "its_shortest_bond_Å": 2.77, "Bader_charge_e": -0.05}, {"atom": "Pt", "depth_Å": 0.0, "off_the_line_by_Å": 1.2, "bonded_to": "9 Pt", "its_shortest_bond_Å": 2.77, "Bader_charge_e": -0.05}, {"atom": "Pt", "depth_Å": 0.0, "off_the_line_by_Å": 1.51, "bonded_to": "9 Pt", "its_shortest_bond_Å": 2.77, "Bader_charge_e": -0.05}, {"atom": "Pt", "depth_Å": 2.33, "off_the_line_by_Å": 1.48, "bonded_to": "12 Pt", "its_shortest_bond_Å": 2.77, "Bader_charge_e": 0.04}], "outcome_in_r²SCAN": "The Xe is reflected, and keeps 4.25 eV (62.6% of its energy). Nothing else leaves within 439 fs. No bond is left broken or new.", "the_trajectory_in_r²SCAN": {"fs": 439, "steps": 90, "the_projectile's_greatest_depth_Å": -1.85, "its_closest_approaches_Å": {"Pt": 2.31}, "what_came_clear": [{"what": "Xe", "through": "the top", "clear_after_fs": 379, "kinetic_energy_far_away_eV": 4.25, "degrees_from_the_normal": 58, "turned_by_degrees": 77, "cost_of_the_rest_of_its_way_when_taken_out_eV": 0.04}], "greatest_kinetic_energy_of_one_of_the_slab's_atoms_eV": {"Pt": {"in_the_trajectory": 0.56, "from_a_head-on_collision_of_two_free_atoms": 6.54}}, "where_the_energy_is_at_the_end_eV": {"the_motion_of_all_that_left": 4.25, "the_motion_of_all_that_stayed": 0.68, "potential_energy": 1.11, "taken_up_by_friction": 0.78, "lost_by_the_total's_error": -0.03}, "some_steps": {"columns": ["fs", "the projectile's depth, Å", "its kinetic energy, eV", "its nearest atom, Å", "the slab's kinetic energy, eV", "the potential energy, eV"], "rows": [[1.3, -4.27, 6.86, "Pt 4.45", 0.0, -0.06], [24.0, -3.76, 6.91, "Pt 3.90", 0.0, -0.11], [44.4, -3.3, 6.92, "Pt 3.36", 0.0, -0.12], [64.8, -2.83, 6.83, "Pt 2.86", 0.0, -0.03], [85.6, -2.39, 6.16, "Pt 2.46", 0.02, 0.63], [103.6, -2.08, 4.95, "Pt 2.31", 0.2, 1.67], [108.4, -2.02, 4.73, "Pt 2.32", 0.31, 1.77], [133.7, -1.86, 4.16, "Pt 2.50", 0.86, 1.79], [187.5, -2.15, 4.07, "Pt 2.77", 0.98, 1.73], [239.9, -2.81, 4.35, "Pt 3.11", 0.82, 1.52], [316.7, -3.88, 4.35, "Pt 4.14", 1.01, 1.15], [368.3, -4.58, 4.3, "Pt 4.65", 1.39, 0.64], [408.6, null, null, null, 0.98, 0.91]]}}, "the_hardest_collision": {"about": "The step with the greatest force on the projectile, before anything had left. Its potential energy counts from the slab at rest and the projectile far away, and is a single point in each method on r²SCAN's structures. ", "fs": 103.6, "depth_Å": -2.08, "nearest_atom": "Pt", "distance_Å": 2.31, "r²SCAN_force_eV_per_Å": 6.4, "the_projectile's_kinetic_energy_eV": 4.95, "potential_energy_eV": {"r²SCAN": 1.67, "r²SCAN+rVV10": 1.36, "PBEsol": 1.22, "RPBE": 2.38}, "the_methods'_spread": "1.16 eV, which is 17% of the impact's energy"}, "starting_structure": {"about": "36 atoms at and beneath the first contact, relaxed in r²SCAN. All places are in Cartesian Å, with x and y from the aim, and z from the host's top. The line of flight crosses x = y = 0 at z = 2.00.", "cell": [[14.422, 2.776, 0.0], [-9.615, 11.102, 0.0], [0.0, 0.0, 23.0]], "atoms": ["Pt -0.63 0.66 0.00", "Pt -3.04 2.05 0.00", "Pt -0.63 -2.12 0.00", "Pt -3.04 -0.73 0.00", "Pt 1.77 4.82 0.00", "Pt 4.17 0.66 0.00", "Pt 4.17 3.44 0.00", "Pt 1.77 -3.50 0.00", "Pt -5.44 3.44 0.00", "Pt 1.77 2.05 0.00", "Pt -0.63 3.43 0.00", "Pt 1.77 -0.73 0.00", "Pt -3.04 4.83 0.00", "Pt -0.63 6.21 0.00", "Pt -5.44 0.66 0.00", "Pt -3.04 -3.50 0.00", "Pt 4.17 -2.12 0.00", "Pt 0.97 0.66 -2.33", "Pt -1.43 2.05 -2.33", "Pt -1.43 -0.72 -2.33", "Pt 0.97 3.44 -2.33", "Pt 0.97 -2.11 -2.33", "Pt -3.84 0.66 -2.33", "Pt 3.37 2.05 -2.33", "Pt -1.43 4.83 -2.33", "Pt 3.38 -0.73 -2.33", "Pt -3.83 3.44 -2.33", "Pt -1.43 -3.50 -2.33", "Pt -3.84 -2.11 -2.33", "Pt 3.38 4.83 -2.33", "Pt 0.97 6.22 -2.33", "Pt 0.17 2.05 -4.62", "Pt 0.17 -0.72 -4.62", "Pt -2.23 0.67 -4.62", "Pt 2.57 0.67 -4.62", "Pt -2.23 3.44 -4.62"]}, "run_times": ["r²SCAN relaxation in VASP (140 atoms): 4,048 s on 32 vCPUs (AMD EPYC).", "single points of a free atom or molecule in VASP, in several spin states (r²SCAN) (1 atoms): 139 s on 16 vCPUs (AMD EPYC).", "a leg of a r²SCAN trajectory in VASP, 2 runs (141 atoms): 7,469 to 12,192 s each on 32 vCPUs (Intel Xeon).", "single points in VASP (r²SCAN, r²SCAN+rVV10, PBEsol, RPBE), 2 runs (140 to 141 atoms): 1,139 to 1,530 s each on 32 vCPUs (AMD EPYC, Intel Xeon).", "single points of a free atom or molecule in VASP, in several spin states (r²SCAN, r²SCAN+rVV10, PBEsol, RPBE) (1 atoms): 111 s on 16 vCPUs (AMD EPYC).", "r²SCAN single point in VASP, with Bader's charges by critic2 (140 atoms): 1,088 s on 32 vCPUs (Intel Xeon)."]}